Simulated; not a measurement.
{"formula": "Sr6YRh(BO3)6", "space_group": "R-3", "property": "point defect", "of": {"defect": "Zr on Y's site"}, "method": {"name": "r²SCAN supercell at one k-point, searched from several starting structures in PBEsol, corrected for its size, and set against HSE06's band edges", "program": "VASP 6.6.1, with our DFT code for the band edges and the permittivity, and pydefect 0.10.1 for the correction"}, "notes": ["Charges from +1 to −1 were calculated, in a supercell of 128 atoms whose images lie 12.2 Å apart. There, at one mean-value k-point, away from Γ, VASP relaxed eleven defect structures with PBEsol, and then, with r²SCAN, the best at each charge that the defect held. A relaxation stops, often at its first step in the second functional, once it is predicted to gain under 4 meV more in the first or 8 meV in the second, and that gain is counted. One that runs out of steps may have up to 50 meV left. The size correction (after Kumagai and Oba) uses a static permittivity of 10.1 to 10.3 by axis.", "Only the nearest neighbours are listed, so longer bonds may be left out.", "The remaining notes are on the crystal's structure and ground state.", "In our tests on compounds of Rh, Ir, Pd, Pt or Au with oxygen or a halogen, the gap in r²SCAN was typically 30 to 50% narrower than HSE06's, which may itself be too wide."], "caution": "Some of these results are doubtful; see the notes after them.", "structure": {"cell": {"a": 12.231, "c": 9.116}, "sites": [["Sr", "18f", 0.0427, 0.4708, 0.3034], ["Y", "3a", 0, 0, 0], ["Rh", "3b", 0, 0, 0.5], ["B", "18f", 0.0562, 0.1928, 0.2408], ["O", "18f", 0.0071, 0.2631, 0.1873], ["O", "18f", 0.0322, 0.8726, 0.1534], ["O", "18f", 0.0419, 0.1631, 0.3895]], "relaxed_in": "r²SCAN", "starting_structure": "a calculated one from the Materials Cloud three-dimensional crystals database, as copied in the data set Massive Atomic Diversity"}, "values": {"stable_charges": null, "transition_levels": null, "formation_energy_with_fermi_level_at_valence_band_top_eV": null, "formation_energy_with_fermi_level_in_mid_gap_eV": null}, "ground_state": {"method": "r²SCAN", "program": "our DFT code", "energy_above_hull_meV_per_atom": 0, "magnetic_order": "none"}, "notes_on_the_results": {"notes": ["The band edges are HSE06's, by our DFT code, 4.4 eV apart. Aligned by the mean electrostatic potential, HSE06's valence-band top lies 1.10 eV below r²SCAN's, and its conduction-band bottom 0.54 eV above r²SCAN's, whose gap is 2.75 eV with the supercell's settings. Unless it is said below, a deep level stays put while those edges move, so its depth changes by that edge's shift.", "The defect's levels aren't settled, since at a charge of 0 and −1 a run didn't finish or didn't settle.", "The study goes on without counting those runs of the defect, so none of the numbers below is settled. As the Fermi level rises through the gap, the defect's charge goes from +1 to 0, then −1. (+1/0) lies 3.07 eV above the valence-band top and 1.32 eV below the conduction-band bottom. (0/−1) lies 3.70 eV above the valence-band top and 0.69 eV below the conduction-band bottom. A missing state could only deepen the donor level.", "At a charge of +1, it has 6 O at 2.11 Å, where Y had 6 O at 2.27 Å. At a charge of 0, with one unpaired electron and 84% of the atoms' spin on one Rh, it has 6 O at 2.08 to 2.14 Å, where Y had 6 O at 2.27 Å. At a charge of −1, it has 6 O at 2.09 to 2.13 Å, where Y had 6 O at 2.27 Å, and 2 O atoms have moved 1.1 Å off their sites.", "Formation energy, not settled: 0.20 eV with the Fermi level in mid-gap (−2.00 eV at the valence-band top and 0.38 eV at the conduction-band bottom), under the conditions of growth that favour the defect most, with chemical potentials, counted from the elements at 0 K, of −8.25 eV for Zr and −8.39 eV for Y, in equilibrium with elemental Rh, solid Sr₃(BO₃)₂ from the Materials Project, solid Sr₃Rh₁₆O₃₂ from the Materials Project, solid SrB₂O₄ (structure by analogy) and solid SrZr(BO₃)₂ from OQMD. Where the energy is below zero, the defect would form until it had moved the Fermi level.", "At a charge of 0 the defect can capture a hole from the valence-band top, which frees 3.07 eV. Its luminescence isn't settled, since with the atoms held the charge of +1 didn't stay on the defect, so these numbers are only for information. The atoms then move, by 3.3 amu^½ Å in mass-weighted distance, and give 1.60 eV to phonons, so the emission peaks at 1.47 eV. Of that relaxation, 0.25 eV is the correction for the cell's size, mostly for the ions' polarisation beyond it. The motion and its forces are only those within the cell. By the forces that set off that motion, the phonons' mean energy is 60 meV, and so the Huang–Rhys factor is 27. That makes the band 0.73 eV wide at half its height in the cold, and 0.80 eV at 300 K. The two states' parabolas cross 0.34 eV up, which is the classical barrier to capture without light. Any error in HSE06's gap passes into these energies.", "At a charge of 0 and −1 at least one starting structure didn't settle, or rearranged the whole cell, and is left out. Where Zr has a partly filled d or f shell, its levels are less sure, since r²SCAN misplaces such a shell."], "on_the_method": {"known_error": "Twenty donors' levels were 0.15 eV from measured ones on average, but the seven deeper than 0.1 eV were 0.4 off and the worst 1.4; formation energies were 0.5 eV off for Schottky and Frenkel pairs, nearly all in halides, and a like calculation of neutral oxygen vacancies was 0.8 eV off."}}, "run_times": {"this_property": ["Our DFT code, r²SCAN single point (32 atoms, 3×3×3 k-mesh): 12 s on 4 vCPUs (AMD EPYC).", "Our DFT code, HSE06 single point with band energies (32 atoms, 3×3×3 k-mesh, bands at 2 k-points): 1.7 min on 16 vCPUs (AMD EPYC).", "Our DFT code, r²SCAN single point with band energies (32 atoms, 4×4×4 k-mesh, bands at 4 k-points): 8 s on 16 vCPUs (AMD EPYC).", "Our DFT code, r²SCAN DFPT Γ-point phonons, permittivity and Born charges with their ground state (32 atoms, 54 k-points, further k-points of its own for the field's response): 95 s on 16 vCPUs (AMD EPYC).", "pydefect, finite-size charge corrections, 10 runs: 2 to 4 s each on 4 vCPUs, summing to 25 s.", "Its runs, timed or not, include those on the perfect crystal, and any on an element, but not those behind its hull of competing phases."]}}